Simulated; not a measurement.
{"formula": "MnNi9Sn2", "space_group": "P4/mmm", "property": "magnetic moments under pressure", "method": {"name": "r²SCAN, from cells of slightly less and more volume with the shape and atoms relaxed, at 0 K", "program": "dft", "known_error": "In our tests of r²SCAN on three strongly magnetic metals, the net moment's fall with pressure was within 12% of the measured one in two of them, but three times too small in YFe₂, and in 29 crystals whose d ln m/d ln V was 1 or more, another meta-GGA found no magnetic order in half, and typically differed by a factor of two in the rest."}, "notes": ["The values leave out spin–orbit coupling.", "The remaining notes are on the crystal's structure and ground state.", "r²SCAN can give a metal moments that are too large, or that the real one lacks, and can choose the wrong order."], "caution": "The crystal's structure or ground state is in some doubt; see the notes after the results.", "values": {"log_moment_slope_with_log_volume": 1.0, "hydrostatic_bulk_modulus_GPa": 182}, "structure": {"cell": {"a": 3.656, "c": 10.89}, "sites": [["Mn", "1a", 0, 0, 0], ["Ni", "1c", 0.5, 0.5, 0], ["Ni", "2e", 0, 0.5, 0.5], ["Ni", "2h", 0.5, 0.5, 0.331], ["Ni", "4i", 0, 0.5, 0.1564], ["Sn", "2g", 0, 0, 0.3274]], "relaxed_in": "r²SCAN", "starting_structure": "a calculated one from the Alexandria database"}, "ground_state": {"method": "r²SCAN", "program": "dft", "energy_above_hull_meV_per_atom": 22, "magnetic_order": "ferromagnetic", "kind_of_order_is_decided_in_this_method": false}, "notes_on_the_results": {"notes": ["With 2% less and more volume (steps of 0.02 in ln V), and the shape and atoms relaxed, in the same magnetic order, the pressure changes by +3.83 and −3.47 GPa, which is a bulk modulus of 182 GPa. Each 1% of volume changes a by 0.33% and c by 0.34%.", "The integral of the spin density's size, which is 0.69 μB per atom, changes by −1.98% when squeezed and by +2.01% when stretched, so d ln m/d ln V is 1.00. The net moment changes by −0.116 and +0.117 μB per formula unit.", "The remaining notes are on the crystal's structure and ground state.", "The magnetic order is undecided, since the lowest states are too close to rank with confidence."]}, "run_times": {"this_property": ["r²SCAN relaxation in a fixed cell, 7 runs (12 atoms, 588 k-points, spin-polarised): from 13 s (2 steps) to 56 s (3 steps) on 16 vCPUs, summing to 3.6 min."]}}